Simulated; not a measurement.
{"formula": "PbS", "space_group": "Fm-3m", "property": "phonon spectrum", "method": {"name": "harmonic phonons by finite displacements in r²SCAN+rVV10", "program": "The DFT code for the forces and phonopy 4.13 for the interpolation, with our own scripts for the force constants and sums", "known_error": "In our tests of r²SCAN on insulators without moments, the highest optical frequency at Γ, without any longitudinal shift, was typically 1.3% from the measured one (91 crystals) and the entropy at 298 K 1.2% (62), with nine in ten within about 6 and 4%, but one soft polar mode was 30% too low."}, "notes": ["The force constants are from frozen waves at 11 distinct wavevectors, on a superlattice that is at least 20 Å across.", "The LO–TO splitting is from Born charges and ε∞ found by perturbation theory with r²SCAN.", "The optical frequencies at Γ are without the shift of the longitudinal modes.", "The sums over the modes are given whether or not the crystal survives to each temperature, and leave out anharmonicity and thermal expansion.", "An instability between the calculated wavevectors could be missed, as could a weak one to a uniform strain.", "The Debye temperature is that of a Debye spectrum with the same mean frequency, and can lie far from the usual one, which rests on the sound waves.", "The dispersion's lines are in the reciprocal axes of the conventional cell, and run from Γ up to the wave that doubles the primitive cell. A point with * is interpolated, which is least sure for the lowest branches, and can make a real mode imaginary. At ζ = 0 the longitudinal modes have their shift for that direction.", "The vibrations are calculated without spin–orbit coupling, which can shift them with such heavy atoms.", "The remaining notes are on the crystal's structure and ground state.", "The ground state's two gaps alone don't show whether spin–orbit coupling has inverted the bands.", "Without spin–orbit coupling, the gap in r²SCAN+rVV10 of a compound of Pb, Bi or Po can be far wider than the real one, as it is in PbTe and Bi₂Te₃.", "With spin–orbit coupling a gap in r²SCAN+rVV10 is usually too narrow, unless the bands are inverted, so it needn't be nearer the real one than the gap without."], "structure": {"cell": {"a": 5.941}, "sites": [["Pb", "4a", 0, 0, 0], ["S", "4b", 0.5, 0.5, 0.5]], "relaxed_in": "r²SCAN+rVV10", "starting_structure": "a measured one from the Crystallography Open Database"}, "values": {"has_imaginary_modes": false, "highest_frequency_cm-1": 246, "optical_frequencies_at_gamma_cm-1": [61, 61, 61], "highest_longitudinal_frequency_at_gamma_cm-1": 225, "frequencies_at_zone_boundary_cm-1": {"X": [41, 41, 56, 88, 88, 99], "L": [51, 51, 109, 199, 199, 239]}, "dispersion_cm-1": {"(ζ, 0, 0)": {"ζ = 0": [0, 0, 0, 61, 61, 225], "ζ = 1/4*": [19, 19, 54, 77, 77, 242], "ζ = 1/2": [33, 33, 81, 92, 92, 218], "ζ = 3/4*": [41, 41, 73, 92, 92, 166], "ζ = 1": [41, 41, 56, 88, 88, 99]}, "(ζ, ζ, 0)": {"ζ = 0": [0, 0, 0, 61, 61, 225], "ζ = 1/4": [28, 34, 65, 93, 158, 235], "ζ = 1/2": [48, 49, 94, 106, 193, 229], "ζ = 3/4": [47, 57, 73, 104, 157, 190], "ζ = 1": [41, 41, 56, 88, 88, 99]}, "(ζ, ζ, ζ)": {"ζ = 0": [0, 0, 0, 61, 61, 225], "ζ = 1/8*": [22, 22, 41, 106, 106, 227], "ζ = 1/4*": [37, 37, 76, 162, 162, 240], "ζ = 3/8*": [47, 47, 98, 191, 191, 245], "ζ = 1/2": [51, 51, 109, 199, 199, 239]}}, "density_of_states": {"bin_width_cm-1": 20, "percent_of_modes": [0, 5, 29, 6, 12, 9, 5, 6, 7, 8, 5, 8, 1]}, "mean_frequency_cm-1": 113, "mean_frequency_by_element_cm-1": {"Pb": 60, "S": 165}, "debye_temperature_of_the_mean_frequency_K": 216, "widest_gap_cm-1": 0, "zero_point_energy_meV_per_atom": 21.0, "vibrational_free_energy_meV_per_atom": {"50 K": 19, "100 K": 11, "200 K": -18, "298 K": -60, "600 K": -230, "1000 K": -517}, "vibrational_entropy_J_per_K_mol_atoms": {"50 K": 9.2, "100 K": 20.5, "200 K": 35.6, "298 K": 45.1, "600 K": 62.2, "1000 K": 74.9}, "isochoric_heat_capacity_J_per_K_mol_atoms": {"50 K": 12.8, "100 K": 19.6, "200 K": 23.3, "298 K": 24.2, "600 K": 24.7, "1000 K": 24.9}, "isochoric_specific_heat_at_298_K_J_per_g_K": 0.202, "mean_on_site_force_constant_N_per_m": {"Pb": 52, "S": 56}, "rms_displacement_along_one_axis_at_298_K_Å": {"Pb": 0.12, "S": 0.113}, "rms_displacement_along_one_axis_at_0_K_Å": {"Pb": 0.039, "S": 0.06}}, "measured": ["The measured heat capacity is 24.75 J/(K·mol of atoms), at 298 K (quoted by the CRC Handbook of Chemistry and Physics, 2000).", "The measured standard entropy is 45.85 J/(K·mol of atoms), at 298 K (assessed by Robie and Hemingway, U.S. Geological Survey Bulletin 2131, 1995).", "The measured highest zone-centre phonon that isn't an LO mode is 65 cm⁻¹, at 300 K (quoted by Zhang et al., Physical Review B, 2009).", "A measured heat capacity is at constant pressure, and so tends to lie above one at constant volume. It also includes any share of the spins and of the conduction electrons.", "A measured entropy includes any share of the spins and of the conduction electrons, and what expansion adds, which a value at a fixed volume leaves out.", "A measured frequency includes anharmonicity, which a harmonic one leaves out, and a mode that the measurement doesn't see can lie higher.", "Measured: Debye temperature 229 K (rock salt, 300 K).", "Measured: Debye temperature 227 K (200 K, calorimetric).", "Measured: Debye temperature 225 K (NaCl type, calorimetric).", "Measured: heat capacity 49 J/(mol K) (galena, single crystal, 289 to 322 K, mean over 16-49 C, natural cleavage piece).", "Measured: heat capacity 49.5 J/(mol K) (298.15 K, evaluated compilation).", "Measured: heat capacity 49.48 J/(mol K) (galena, 298 K).", "Measured: highest zone-centre phonon 65.04 cm⁻¹ (300 K, zone-centre TO phonon).", "Measured: standard entropy 91.2 J/(mol K) (298.15 K, evaluated compilation).", "Measured: standard entropy 91.3 J/(mol K), or 45.6 J/(K·mol of atoms) (cubic, 298 K).", "Measured: standard entropy 91.3 J/(mol K) (cubic, 298 K).", "Measured: zone-centre LO phonon 212 cm⁻¹ (cubic).", "Measured: zone-centre LO phonon 212 cm⁻¹ (single crystal, 298 K, infrared reflectivity oscillator fit).", "Measured: zone-centre LO phonon 223 cm⁻¹ (cubic)."], "ground_state": {"method": "r²SCAN+rVV10", "program": "dft", "energy_above_hull_meV_per_atom": 0, "magnetic_order": "none"}, "notes_on_the_results": {"notes": ["The zone's boundary is listed only where a wave doubles the cell. The softest mode there has 99% of its kinetic energy on Pb, and moves the atoms mostly across the wavevector. Pb moves furthest.", "The spectrum has no gap wider than 6 cm⁻¹."]}, "run_times": {"this_property": ["r²SCAN+rVV10 single point, 6 runs: from 4 s (2 atoms, 1,024 k-points) to 37 s (4 atoms, 512 k-points) on 4 vCPUs, summing to 2.4 min.", "r²SCAN+rVV10 single point, 11 runs: from 22 s (8 atoms, 256 k-points) to 84 s (16 atoms, 128 k-points) on 16 vCPUs (AMD EPYC), summing to 9.2 min.", "r²SCAN DFPT permittivity and Born charges with their ground state (2 atoms, 9×9×9 k-mesh, 12×12×12 k-mesh for the field's response in a reduced basis): 71 s on 4 vCPUs (Intel Xeon).", "phonopy, phonon spectrum and thermal properties from given force constants (2 atoms): 3 s on 4 vCPUs (AMD EPYC).", "phonopy, phonon density of states from given force constants (2 atoms): 3 s on 4 vCPUs (AMD EPYC).", "phonopy, phonon dispersion from given force constants (2 atoms): 3 s on 4 vCPUs (AMD EPYC).", "Together these used 2.7 vCPU-hours."]}}